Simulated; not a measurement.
{"formula": "La3YTi4O14", "space_group": "R-3m", "property": "lattice thermal conductivity", "of": {"temperature_K": 300}, "method": {"name": "harmonic phonons by finite displacements in r²SCAN", "program": "Our DFT code for the forces and phonopy 4.13 for the interpolation, with our own scripts for the force constants and sums", "known_error": "In our tests of r²SCAN, 11 of 136 crystals with a measured structure had an imaginary mode, and in 7 crystals whose lowest mode was at 20i to 73i cm⁻¹, VASP's lay within 9 cm⁻¹ of it."}, "notes": ["Wavevectors q are in the reciprocal axes of the conventional cell.", "The remaining notes are on the crystal's structure and ground state.", "In a wide-gap oxide of Ti, V, Nb, Ta, Mo or W, the gap in r²SCAN is typically 0 to 15% below the measured edge of absorption, by our tests."], "caution": "Some of these results are doubtful; see the notes after them.", "values": {"conductivity_W_per_m_K": null}, "structure": {"cell": {"a": 7.314, "c": 17.926}, "sites": [["La", "9d", 0.5, 0, 0.5], ["Y", "3a", 0, 0, 0], ["Ti", "3b", 0, 0, 0.5], ["Ti", "9e", 0.5, 0, 0], ["O", "6c", 0, 0, 0.1188], ["O", "18h", 0.1321, 0.8679, 0.441], ["O", "18h", 0.134, 0.866, 0.6902]], "relaxed_in": "r²SCAN", "starting_structure": "a calculated one from the Materials Project"}, "ground_state": {"method": "r²SCAN", "program": "our DFT code", "energy_above_hull_meV_per_atom": 50, "magnetic_order": "none"}, "notes_on_the_results": {"notes": ["No conductivity was calculated, since the Boltzmann equation needs every phonon to be real.", "There are imaginary modes at 4 of the 4 wavevectors that were calculated. The lowest calculated mode is 86i cm⁻¹ at q = (0, 0, 3/2). It has 100% of its kinetic energy on Ti, and moves the atoms mostly perpendicular to c. Ti moves furthest. So the crystal would distort at 0 K, unless zero-point motion prevents it. Heat can make such a structure stable, which harmonic phonons can't show."]}, "run_times": {"this_property": ["Our DFT code, r²SCAN single point (22 atoms, 4×4×4 k-mesh): 14 s on 4 vCPUs (AMD EPYC).", "Our DFT code, r²SCAN single point, 69 runs: from 10 s (22 atoms, 4×4×4 k-mesh) to 39 s (44 atoms, 32 k-points) on 16 vCPUs (AMD EPYC), summing to 26 min.", "Our DFT code, r²SCAN DFPT permittivity and Born charges with their ground state (22 atoms, 50 k-points, further k-points of its own for the field's response): 22 s on 16 vCPUs (AMD EPYC).", "phonopy, phonon spectrum and thermal properties from given force constants (22 atoms): 8 s on 4 vCPUs (AMD EPYC).", "phonopy, phonon density of states from given force constants (22 atoms): 4 s on 4 vCPUs (AMD EPYC).", "Together these used 7.0 vCPU-hours."]}}